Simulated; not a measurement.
{"formula": "C12H14Cl2Te", "space_group": "P-1", "property": "Bader charges", "method": {"name": "r²SCAN+rVV10, with Bader's analysis of an all-electron density by linearised augmented plane waves (LAPW), on the structure that was relaxed by PAW", "program": "dft", "known_error": "We give no figure for the error by LAPW, which is used since the crystal has a C–C bond under 1.3 Å. How the electrons of a short C–C bond, triple or double, are divided between its two carbons is sensitive to the method and the basis, so those carbons' own charges are less sure than an element's mean."}, "notes": ["Sites are numbered by element in the order of the structure's list, and are given only where an element's atoms differ by 0.05 e or more.", "A Bader charge is not an oxidation state: in a salt it's usually smaller, and in an alloy it also counts how the atoms share the space.", "Our own script averages the atoms' charges, and gives any maximum of the density on a bond between two like atoms of a non-metal or metalloid to those atoms.", "The values leave out spin–orbit coupling.", "The remaining notes are on the crystal's structure and ground state.", "In a crystal of molecules, the gap in r²SCAN+rVV10 was typically 35 to 45% narrower than by G₀W₀ in our tests."], "values": {"mean_charges_e": {"C": -0.06, "H": 0.02, "Te": 1.61, "Cl": -0.59}, "charges_of_unlike_sites_e": {"C1": 0.07, "C2": 0.03, "C3": -0.28, "C4": 0.07, "C5": -0.08, "C6": -0.56, "C7": 0.0, "C8": 0.08, "C9": -0.01, "C10": 0.0, "C11": -0.03, "C12": -0.02, "H1": 0.05, "H2": -0.01, "H3": -0.01, "H4": 0.0, "H5": 0.0, "H6": -0.02, "H7": 0.06, "H8": -0.02, "H9": 0.0, "H10": 0.06, "H11": 0.04, "H12": 0.05, "H13": 0.05, "H14": 0.04}, "mean_basin_volumes_Å3": {"C": 11.1, "H": 6.9, "Te": 22.5, "Cl": 32.4}}, "structure": {"cell": {"a": 8.475, "b": 8.695, "c": 10.384, "alpha": 112.56, "beta": 106.67, "gamma": 96.55}, "sites": [["C", "2i", 0.0884, 0.4501, 0.2986], ["C", "2i", 0.1121, 0.4832, 0.1708], ["C", "2i", 0.1104, 0.2424, 0.4144], ["C", "2i", 0.1369, 0.2843, 0.2926], ["C", "2i", 0.2345, 0.94, 0.2227], ["C", "2i", 0.2692, 0.8771, 0.1111], ["C", "2i", 0.3113, 0.8885, 0.8912], ["C", "2i", 0.3107, 0.8035, 0.982], ["C", "2i", 0.3567, 0.8163, 0.7671], ["C", "2i", 0.3543, 0.6452, 0.9457], ["C", "2i", 0.4014, 0.66, 0.7323], ["C", "2i", 0.3995, 0.5746, 0.8214], ["H", "2i", -0.0234, 0.2068, 0.3998], ["H", "2i", 0.0439, 0.5595, 0.7081], ["H", "2i", 0.0374, 0.3742, 0.0631], ["H", "2i", 0.0612, 0.1782, 0.1829], ["H", "2i", 0.0725, 0.5975, 0.1691], ["H", "2i", 0.1673, 0.5581, 0.4064], ["H", "2i", 0.1815, 0.3441, 0.5267], ["H", "2i", 0.2457, 0.5011, 0.1811], ["H", "2i", 0.2702, 0.297, 0.3017], ["H", "2i", 0.2779, 1.0109, 0.9197], ["H", "2i", 0.36, 0.8831, 0.6983], ["H", "2i", 0.35, 0.5786, 0.0145], ["H", "2i", 0.4315, 0.4516, 0.7922], ["H", "2i", 0.437, 0.6044, 0.6352], ["Te", "2i", 0.2042, 0.0243, 0.4221], ["Cl", "2i", 0.1079, 0.1587, 0.7157], ["Cl", "2i", 0.4953, 0.2279, 0.5461]], "relaxed_in": "r²SCAN+rVV10", "starting_structure": "a measured one from the Crystallography Open Database"}, "ground_state": {"method": "r²SCAN+rVV10", "program": "dft", "energy_above_hull_meV_per_atom": 174, "magnetic_order": "none"}, "notes_on_the_results": {"notes": ["The basins leave out 3% of the cell, where the density is under 0.001 electrons per bohr³.", "The remaining notes are on the crystal's structure and ground state.", "Its volume ends 6% smaller than in the measured structure from which it began. The calculation leaves out thermal and zero-point expansion."]}, "run_times": {"this_property": ["r²SCAN+rVV10 all-electron LAPW single point with Bader charges (58 atoms, 80 k-points): 18 min on 16 vCPUs (Intel Xeon)."]}}